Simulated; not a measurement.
{"formula": "Ca4Ni3CoSi8O24", "space_group": "P2", "property": "band gap", "method": {"name": "HSE06, without phonons or spin–orbit coupling", "program": "dft", "known_error": "In our tests on 44 magnetic insulators of 3d metals, HSE06 missed the measured gap, mostly an edge of absorption, by 0.7 eV on average, and was usually too wide."}, "notes": ["Whether the gap is direct is left open, since the calculated cell is nearly 2 copies of a smaller one, whose bands it folds together.", "Excitations within a partly filled d shell can absorb light far below this gap.", "The remaining notes are on the crystal's structure and ground state.", "r²SCAN+U can choose the wrong magnetic order, or give one to a crystal that really has none."], "values": {"band_gap_eV": 4.87, "gap_type": null, "least_direct_gap_eV": null, "sizes_of_the_largest_moments_within_atomic_spheres_μB": {"Co": 2.64, "Ni": 1.74}}, "structure": {"cell": {"a": 5.24, "b": 8.91, "c": 9.759, "beta": 105.36}, "sites": [["Ca", "1a", 0, 0, 0], ["Ca", "1b", 0, 0.9042, 0.5], ["Ca", "1c", 0.5, 0.4053, 0], ["Ca", "1d", 0.5, 0.5013, 0.5], ["Ni", "1a", 0, 0.6118, 0], ["Ni", "1b", 0, 0.2947, 0.5], ["Ni", "1c", 0.5, 0.7935, 0], ["Co", "1d", 0.5, 0.1123, 0.5], ["Si", "2e", 0.1915, 0.2967, 0.212], ["Si", "2e", 0.1911, 0.6091, 0.7131], ["Si", "2e", 0.3072, 0.1101, 0.7879], ["Si", "2e", 0.3088, 0.7946, 0.2864], ["O", "2e", 0.1071, 0.2217, 0.8525], ["O", "2e", 0.1089, 0.6827, 0.3509], ["O", "2e", 0.21, 0.454, 0.1385], ["O", "2e", 0.2107, 0.4518, 0.6396], ["O", "2e", 0.2186, 0.1161, 0.6174], ["O", "2e", 0.2232, 0.789, 0.1157], ["O", "2e", 0.2756, 0.292, 0.3827], ["O", "2e", 0.2768, 0.6157, 0.8838], ["O", "2e", 0.2902, 0.9519, 0.3597], ["O", "2e", 0.2905, 0.9523, 0.8613], ["O", "2e", 0.3935, 0.1848, 0.1491], ["O", "2e", 0.3912, 0.7213, 0.6491]], "relaxed_in": "r²SCAN+U (U = 2.4 eV on Ni and 2.3 eV on Co)", "starting_structure": "a calculated one from the Materials Project"}, "ground_state": {"method": "r²SCAN+U", "program": "dft", "energy_above_hull_meV_per_atom": 0, "band_gap_eV": 3.83, "magnetic_order": "ferrimagnetic"}, "run_times": {"this_property": ["HSE06 single point with band energies (40 atoms, 16 k-points, bands at 6 k-points, spin-polarised): 2.5 min on 16 vCPUs (AMD EPYC)."]}}